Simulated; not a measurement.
{"formula": "Hf4SnC2Te", "space_group": "P-6m2", "property": "Mössbauer parameters", "of": {"nucleus": "119Sn"}, "method": {"name": "r²SCAN", "program": "dft", "known_error": "In our tests its isomer shifts missed 27 measured ones by 0.12 mm/s on average, and its splittings were typically a quarter off, and too large for tin(II)."}, "notes": ["The parameters are for atoms at rest. Velocities are for the γ ray of 23.87 keV. The splitting has the sign of eQVzz, for the excited level's tabulated quadrupole moment Q of −132 mb (Stone, IAEA, INDC(NDS)-0833, 2021).", "The isomer shift is against CaSnO₃ or SnO₂, from the density at the nucleus by a straight line that is fitted to the measured shifts of 27 sites. How well it ranks similar crystals hasn't been tested.", "Spin–orbit coupling is left out, which can move the gradients at and beside Hf, Sn and Te. In our tests it moved some heavy elements' by next to nothing, and Bi's in Bi₂Se₃ by over half."], "values": {"sites": {"Sn": {"isomer_shift_mm_per_s": 2.03, "quadrupole_splitting_mm_per_s": 2.42, "Vzz_1e21_V_per_m2": -29.2, "asymmetry": 0, "Vzz_axis": "along c"}}}, "structure": {"cell": {"a": 3.431, "c": 13.722}, "sites": [["Hf", "2g", 0, 0, 0.3437], ["Hf", "2h", "1/3", "2/3", 0.171], ["Sn", "1a", 0, 0, 0], ["C", "2i", "2/3", "1/3", 0.2569], ["Te", "1d", "1/3", "2/3", 0.5]], "relaxed_in": "r²SCAN", "starting_structure": "a calculated one from the Open Quantum Materials Database"}, "ground_state": {"method": "r²SCAN", "program": "dft", "energy_above_hull_meV_per_atom": 51, "magnetic_order": "none"}, "notes_on_the_results": {"notes": ["By Löwdin's projections, Sn's valence shell holds 1.42 s and 2.86 p electrons, of which the p orbital along the axis of Vzz holds 1.21 electrons, and the two across it 0.82 each on average. These counts move charge from anions to cations, so they compare only between sites with like neighbours, and to about 0.03 electron. In our tests such counts followed large changes of a gradient, but not always those of about 10%. In a few test crystals an s electron was worth about +3.6 mm/s of shift, and a p electron −0.4."]}, "run_times": {"this_property": ["r²SCAN single point with electric field gradients (8 atoms, 3,456 k-points): 23 s on 16 vCPUs (AMD EPYC).", "r²SCAN single point with electric field gradients (8 atoms, 1,805 k-points): 36 s on 4 vCPUs (AMD EPYC).", "r²SCAN single point (8 atoms, 784 k-points): 40 s on 4 vCPUs (AMD EPYC).", "Together these used 11 vCPU-minutes."]}}